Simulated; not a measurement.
{"material": "amorphous SiO₂/largely crystalline HfO₂ with an oxide layer of 75% P and 25% Nb", "family": "dipole layers between amorphous silica and largely crystalline hafnia", "design": {"dopant": "Nb", "codopant": "P", "share": 75}, "added_cations_1e14_per_cm2": {"Nb": 1.81, "P": 5.44}, "method": "Learned potentials made this structure. NEP89 quenched the two films, and PET-MAD relaxed them, and then, with every mass set to 25 u, melted the middle of the stack at 5000 K, held it at 3200 K for 4.5 ps, cooled it to 1400 K in 9 ps and then to 100 K, and relaxed it. r²SCAN at 500 eV (PAW, Γ point, dipole correction) then relaxed it for up to 12 steps, towards 0.12 eV/Å. Atoms tagged 0 stayed where the potentials put them, and those tagged 2 moved as one body. The undoped stacks' and crystalline oxides' values were calculated beforehand in the DFT code, with the same PAW files. A threshold shift is the vacuum step of a blank, which is the same stack with a layer of HfO₂, less this stack's. Each film's order is measured by the strongest Bragg peak of its outermost 12 cations, which is 1 in a perfect crystal. With only that many atoms, even a glass has a sizeable peak by chance. They are mostly atoms that are held during the melt, so either film can be less ordered nearer the layer. A cell counts only if a chain of bonds to oxygen joins the silica to the hafnia. By our own rule, a bond is within 1.25 times the sum of two covalent radii, or 3.1 Å for Ag, Cd, Hg, Tl, Pb, Bi and Po. This test wasn't applied to the blank's cells, or to those of the check against measurements. In trials with P alone, no chain of bonds joined the silica to the hafnia in 3 of 16 cells. The shift of such a cell is that of two separate faces with the oxide between them, and not of a bonded gate stack.", "check_against_measurements": "This method missed its check: for six elements, differences between mean shifts were 0.32 V off, where 0.25 was allowed and predicting no change gives 0.44. That supports a large change's direction, and not its size. The other quantities are unchecked. No measured shift was compared for Nb. No measured shift was compared for P.", "limits": "There is no silicon channel, gate metal or fixed charge, and the layer was put at the interface by hand. The potentials have no explicit long-range electrostatics. PET-MAD's energies favour large dipoles more than r²SCAN's do, so it probably exaggerates differences between layers. The slab's free faces can set its gap. The melt's height is fixed by an assumed volume for each oxide, which the added thickness mostly repeats.", "zero_of_the_shifts": "The blank only adds HfO₂ to HfO₂, which should shift nothing, yet its vacuum step lies 0.26 ± 0.05 V from that of the stack with no layer, for an unknown cause. So the zero of these shifts is unsure by about that much, and those from the blank were mostly more negative than the measured ones.", "threshold_shift_of_all_cells_V": {"mean": -0.595, "standard_error": 0.086, "cells": 114, "mean_from_the_stack_with_no_layer": -0.318}, "r2SCAN": {"vacuum_step_hafnia_less_silica_eV": -0.166, "slab_gap_eV": 3.542, "highest_filled_state_shares": {"O": 0.95, "Si": 0.0, "Hf": 0.05, "P": 0.0, "Nb": 0.0}, "lowest_empty_state_shares": {"O": 0.33, "Si": 0.0, "Hf": 0.09, "P": 0.0, "Nb": 0.57}, "threshold_shift_V": -1.358, "largest_force_left_eV_per_angstrom": 0.299, "dopants": {"Nb": {"effective_coordination_number": 4.32, "oxygen_bond_angstrom": 1.89, "share_of_its_oxygens_on_Si": 0.11, "share_of_its_oxygens_on_Hf": 0.67}, "P": {"effective_coordination_number": 3.93, "oxygen_bond_angstrom": 1.535, "share_of_its_oxygens_on_Si": 0.13, "share_of_its_oxygens_on_Hf": 0.7}}, "strongest_Bragg_peak_of_the_outermost": {"Hf": 1.0, "Si": 0.7}, "fewest_bonds_to_cut_to_part_the_films": 4, "Si_O_Si_bridges": 46, "oxygens_on_one_Si": 4, "O_O_bonds": 0}, "structure_from_the_learned_potentials": {"cell_angstrom": [10.5, 10.5, 30.0], "elements": "O Si Si O O O Si O O O O Si O Si Si O Si Si O O O Si Si O O O O O O O O O Si O O O Si Si O O O Si O O O O Si O Si O Si O O O O Si O O Si Si O O Si Si O O Si O Si O O O Hf O O Hf O O Hf O O O Hf Hf Hf O O Hf O O Hf O O Hf O O O Hf O O O O O O Hf Hf O O O O O O O O O O O Hf Hf O O O O O O Hf Hf O O Hf O O Hf Hf Hf O O O O Hf O Hf Hf Hf O O O O O O O P O P O O O O O O O P Nb O O Nb O O P P P O", "tags": "1101111001111010111110111011011110010100000000110000011001111100100100001221221122211221221112221111111221112112122212211121221222112222211112211111111111111111111111111111", "positions_angstrom": [[1.698, 2.661, 9.463], [1.86, 8.131, 9.244], [0.545, 3.571, 8.722], [0.835, 2.396, 11.895], [10.25, 4.336, 9.911], [8.494, 2.67, 11.723], [4.93, 2.456, 11.576], [4.433, 6.752, 5.135], [5.133, 9.379, 5.631], [8.498, 9.676, 10.563], [4.864, 5.502, 9.378], [9.508, 5.558, 10.662], [9.659, 0.522, 12.55], [8.955, 9.348, 6.772], [6.159, 0.477, 13.67], [5.259, 4.156, 5.191], [0.326, 7.771, 11.797], [8.69, 9.776, 12.182], [1.652, 7.95, 12.715], [5.176, 2.046, 10.001], [8.284, 5.191, 11.667], [8.358, 6.497, 8.025], [3.754, 9.881, 10.886], [6.031, 3.568, 12.016], [3.411, 3.027, 11.602], [4.256, 7.725, 7.572], [8.953, 6.579, 9.528], [0.111, 6.202, 11.634], [6.817, 6.023, 7.949], [5.151, 1.16, 12.572], [9.554, 8.442, 12.534], [7.282, 10.027, 12.957], [5.814, 0.715, 9.293], [9.848, 2.943, 7.748], [9.446, 10.3, 7.986], [3.869, 8.983, 12.279], [4.066, 5.213, 5.569], [2.158, 2.193, 10.963], [5.896, 3.523, 7.601], [5.955, 1.586, 5.676], [10.474, 4.151, 5.458], [6.244, 3.152, 6.055], [1.408, 8.662, 7.808], [2.59, 8.597, 5.568], [10.284, 9.016, 5.846], [8.441, 7.936, 7.345], [7.459, 3.851, 11.311], [9.901, 1.301, 10.043], [6.064, 0.06, 6.289], [7.864, 3.404, 5.869], [1.165, 8.214, 6.275], [2.559, 4.74, 5.121], [1.379, 4.453, 7.624], [7.396, 0.994, 9.199], [2.748, 0.654, 11.025], [1.242, 4.994, 6.073], [0.971, 6.608, 6.104], [2.459, 6.612, 9.135], [9.86, 1.807, 11.594], [8.829, 0.28, 9.398], [5.268, 10.088, 10.344], [7.149, 4.057, 9.728], [9.262, 3.897, 6.533], [3.867, 6.323, 8.362], [3.102, 8.975, 9.764], [5.434, 0.229, 7.789], [4.122, 8.143, 5.974], [0.664, 8.348, 10.321], [6.134, 4.733, 8.662], [9.126, 5.378, 7.175], [7.634, 10.082, 6.132], [3.843, 5.244, 7.168], [2.0, 1.272, 17.337], [5.568, 7.672, 23.062], [5.567, 10.396, 22.868], [9.983, 3.466, 16.92], [9.068, 7.672, 23.06], [7.32, 5.186, 24.823], [10.454, 7.632, 19.384], [7.48, 3.909, 20.718], [9.07, 10.395, 22.869], [0.317, 2.745, 24.873], [9.068, 3.893, 24.45], [9.402, 4.758, 20.712], [7.605, 2.304, 19.382], [3.817, 5.186, 24.824], [9.066, 2.421, 23.06], [8.941, 10.268, 17.069], [3.817, 7.994, 24.875], [7.318, 2.744, 24.879], [9.263, 10.464, 20.799], [6.026, 4.681, 15.011], [9.139, 3.558, 18.776], [9.069, 9.142, 24.452], [0.319, 7.994, 24.875], [0.319, 10.437, 24.826], [7.125, 6.501, 21.185], [2.31, 2.86, 20.714], [5.765, 7.658, 15.253], [6.534, 7.853, 19.082], [0.031, 6.437, 21.046], [9.545, 8.675, 17.938], [2.165, 5.635, 16.083], [0.317, 5.187, 24.824], [2.069, 3.892, 24.45], [4.555, 5.923, 15.352], [4.671, 6.138, 20.011], [4.058, 1.563, 17.639], [7.318, 10.435, 24.826], [3.486, 1.224, 21.27], [6.748, 1.735, 14.511], [9.07, 5.146, 22.866], [3.82, 3.851, 21.45], [2.069, 10.395, 22.869], [5.569, 5.146, 22.867], [5.569, 2.421, 23.063], [7.644, 1.197, 21.127], [5.569, 3.893, 24.45], [7.318, 6.557, 23.35], [7.233, 9.522, 16.263], [3.255, 3.552, 18.916], [1.602, 9.756, 17.336], [2.069, 2.421, 23.061], [8.637, 6.38, 19.284], [3.818, 2.745, 24.876], [3.818, 1.306, 23.352], [5.481, 4.602, 20.857], [7.319, 7.994, 24.877], [2.067, 5.146, 22.867], [2.068, 9.142, 24.451], [0.48, 9.199, 20.406], [2.017, 0.764, 15.331], [0.317, 6.556, 23.349], [5.569, 9.143, 24.452], [0.317, 1.306, 23.35], [2.068, 7.673, 23.059], [3.818, 10.436, 24.827], [10.353, 1.514, 17.046], [0.59, 3.996, 14.868], [2.247, 10.243, 20.694], [1.877, 1.217, 19.323], [7.317, 1.307, 23.352], [3.818, 6.557, 23.349], [4.508, 7.667, 18.728], [0.356, 1.075, 21.31], [5.101, 3.733, 17.096], [4.911, 9.125, 17.12], [8.434, 3.723, 15.737], [7.166, 2.026, 17.353], [3.285, 4.048, 14.799], [8.484, 8.516, 20.474], [7.62, 7.34, 19.998], [1.531, 7.018, 18.167], [5.811, 9.044, 15.904], [0.531, 3.741, 20.756], [0.731, 7.555, 15.809], [5.347, 10.065, 14.76], [1.768, 3.298, 16.804], [10.404, 5.515, 17.147], [3.751, 6.754, 13.531], [9.99, 9.936, 15.338], [3.09, 8.083, 13.287], [6.712, 3.101, 15.826], [5.551, 2.863, 19.376], [2.897, 8.814, 14.594], [1.282, 9.581, 15.542], [8.737, 0.598, 18.95], [3.353, 8.863, 19.837], [4.462, 2.915, 18.231], [1.026, 6.483, 16.814], [1.951, 4.123, 15.48], [4.309, 6.47, 17.181]]}, "structure_after_r2SCAN": {"cell_angstrom": [10.5, 10.5, 30.0], "elements": "O Si Si O O O Si O O O O Si O Si Si O Si Si O O O Si Si O O O O O O O O O Si O O O Si Si O O O Si O O O O Si O Si O Si O O O O Si O O Si Si O O Si Si O O Si O Si O O O Hf O O Hf O O Hf O O O Hf Hf Hf O O Hf O O Hf O O Hf O O O Hf O O O O O O Hf Hf O O O O O O O O O O O Hf Hf O O O O O O Hf Hf O O Hf O O Hf Hf Hf O O O O Hf O Hf Hf Hf O O O O O O O P O P O O O O O O O P Nb O O Nb O O P P P O", "tags": "1101111001111010111110111011011110010100000000110000011001111100100100001221221122211221221112221111111221112112122212211121221222112222211112211111111111111111111111111111", "positions_angstrom": [[1.739, 2.695, 9.428], [1.927, 8.219, 9.25], [0.545, 3.571, 8.722], [0.889, 2.53, 11.849], [10.282, 4.372, 9.907], [8.531, 2.72, 11.69], [4.985, 2.573, 11.522], [4.433, 6.752, 5.135], [5.133, 9.379, 5.631], [8.565, 9.773, 10.586], [4.86, 5.488, 9.372], [9.569, 5.624, 10.645], [9.83, 0.618, 12.494], [8.955, 9.348, 6.772], [6.3, 0.76, 13.656], [5.259, 4.156, 5.191], [0.43, 7.848, 11.852], [8.804, 9.901, 12.202], [1.768, 7.859, 12.775], [5.217, 2.137, 9.946], [8.344, 5.249, 11.642], [8.358, 6.497, 8.025], [3.791, 9.985, 10.794], [6.071, 3.702, 11.95], [3.466, 3.14, 11.544], [4.256, 7.725, 7.572], [9.0, 6.622, 9.502], [0.156, 6.3, 11.598], [6.817, 6.023, 7.949], [5.25, 1.307, 12.524], [9.665, 8.564, 12.569], [7.429, 10.281, 12.975], [5.853, 0.79, 9.262], [9.848, 2.943, 7.748], [9.446, 10.3, 7.986], [3.885, 9.02, 12.108], [4.066, 5.213, 5.569], [2.216, 2.29, 10.939], [5.896, 3.523, 7.601], [5.955, 1.586, 5.676], [10.474, 4.151, 5.458], [6.244, 3.152, 6.055], [1.408, 8.662, 7.808], [2.59, 8.597, 5.568], [10.284, 9.016, 5.846], [8.441, 7.936, 7.345], [7.518, 3.921, 11.274], [9.939, 1.393, 9.992], [6.064, 0.06, 6.289], [7.864, 3.404, 5.869], [1.165, 8.214, 6.275], [2.559, 4.74, 5.121], [1.379, 4.453, 7.624], [7.435, 1.05, 9.152], [2.797, 0.753, 11.012], [1.242, 4.994, 6.073], [0.971, 6.608, 6.104], [2.507, 6.687, 9.184], [9.93, 1.91, 11.545], [8.866, 0.342, 9.39], [5.329, 10.185, 10.331], [7.212, 4.093, 9.687], [9.262, 3.897, 6.533], [3.867, 6.323, 8.362], [3.158, 9.166, 9.592], [5.434, 0.229, 7.789], [4.122, 8.143, 5.974], [0.807, 8.473, 10.399], [6.134, 4.733, 8.662], [9.126, 5.378, 7.175], [7.634, 10.082, 6.132], [3.843, 5.244, 7.168], [2.123, 2.033, 17.255], [5.755, 8.47, 22.997], [5.754, 11.194, 22.804], [10.068, 4.199, 16.824], [9.255, 8.47, 22.996], [7.507, 5.984, 24.759], [10.616, 8.459, 19.341], [7.63, 4.695, 20.65], [9.257, 11.193, 22.804], [0.504, 3.543, 24.809], [9.255, 4.691, 24.386], [9.542, 5.58, 20.66], [7.734, 3.088, 19.326], [4.004, 5.984, 24.759], [9.253, 3.219, 22.996], [9.033, 11.084, 17.05], [4.004, 8.792, 24.811], [7.504, 3.542, 24.814], [9.444, 11.279, 20.75], [6.231, 5.158, 14.857], [9.224, 4.348, 18.642], [9.256, 9.94, 24.387], [0.505, 8.792, 24.81], [0.506, 11.235, 24.761], [7.371, 7.271, 21.129], [2.448, 3.645, 20.646], [6.103, 8.054, 15.546], [6.672, 8.575, 19.047], [0.191, 7.246, 20.987], [9.725, 9.534, 17.9], [2.226, 6.391, 15.989], [0.504, 5.985, 24.759], [2.255, 4.69, 24.385], [4.793, 6.367, 15.615], [4.782, 6.993, 20.216], [4.186, 2.438, 17.478], [7.505, 11.233, 24.761], [3.648, 2.015, 21.197], [6.837, 2.086, 14.433], [9.256, 5.944, 22.801], [3.982, 4.588, 21.39], [2.256, 11.193, 22.804], [5.755, 5.944, 22.803], [5.755, 3.219, 22.998], [7.816, 2.015, 21.075], [5.755, 4.691, 24.386], [7.504, 7.355, 23.285], [7.367, 10.155, 16.313], [3.42, 4.402, 18.826], [1.789, 10.522, 17.206], [2.255, 3.219, 22.996], [8.826, 7.199, 19.191], [4.005, 3.543, 24.812], [4.004, 2.104, 23.287], [5.622, 5.367, 20.84], [7.505, 8.792, 24.813], [2.254, 5.944, 22.802], [2.255, 9.94, 24.386], [0.629, 10.016, 20.374], [2.107, 1.572, 15.228], [0.504, 7.354, 23.284], [5.756, 9.941, 24.387], [0.503, 2.104, 23.286], [2.254, 8.471, 22.994], [4.005, 11.234, 24.762], [10.496, 2.261, 17.026], [0.789, 4.679, 14.696], [2.399, 11.046, 20.648], [2.076, 2.002, 19.236], [7.504, 2.105, 23.287], [4.004, 7.355, 23.285], [4.628, 8.38, 18.791], [0.555, 1.903, 21.23], [5.312, 4.57, 17.005], [5.031, 9.716, 17.13], [8.612, 4.132, 15.484], [7.294, 2.669, 17.27], [3.452, 4.692, 14.916], [8.628, 9.334, 20.399], [7.802, 8.129, 19.938], [1.529, 7.695, 18.051], [6.011, 9.516, 15.99], [0.661, 4.556, 20.633], [0.827, 8.362, 15.699], [5.483, 10.333, 14.721], [1.783, 4.099, 16.8], [10.394, 6.276, 16.851], [3.912, 7.359, 13.958], [10.05, 10.761, 15.3], [3.103, 8.446, 13.319], [6.877, 3.589, 15.64], [5.696, 3.657, 19.263], [2.755, 9.613, 14.212], [1.344, 10.4, 15.417], [8.9, 1.418, 18.923], [3.424, 9.622, 19.772], [4.607, 3.757, 18.131], [1.052, 7.238, 16.663], [2.059, 4.86, 15.446], [4.366, 7.065, 17.368]]}, "notes_on_the_results": {"note": "This is one small cell. Its step scatters from cell to cell by 0.6 to 1.2 V, depending on the layer, so only the mean of many is a prediction. A state's shares are as the DFT code divides it among the atoms, and another division would give other shares. In 30 of the 114 cells in the mean, cutting 3 bonds or fewer would part the two films. The other 84 have a mean shift of −0.62 ± 0.10 V."}, "run_times": ["melt and quench of 2 cells with the learned potential PET-MAD, 64 runs (172 atoms): 2,128 to 6,033 s each on 4 vCPUs (AMD EPYC, Intel Xeon).", "r²SCAN relaxation, 127 runs (172 atoms): 105 to 955 s each on 16 vCPUs (AMD EPYC, Intel Xeon).", "HSE06 single point, 3 runs (172 atoms): 422 to 523 s each on 16 vCPUs (AMD EPYC, Intel Xeon)."]}